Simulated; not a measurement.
{"title": "F₂ breaking the Si–Si back bond of (*Si)₂(*SiH)SiH, on Si(100)-(2×1), with one H on each dimer atom", "sort": "cleavage of a back bond", "process": "chemical etching, by neutral molecules or atoms in a vacuum, with no ions, light or solvent", "equation": "(*Si)₂(*SiH)SiH + F₂(g) → (*Si)(*SiH)SiHF + *SiF", "notation": "A star marks an atom that is bound to the rest of the solid, a dot a dangling bond, and (g) one molecule or atom in the gas.", "surface": "Si(100)-(2×1), with one H on each dimer atom.", "molecules": ["F₂, fluorine"], "series": [{"series": "A molecule breaks one of a surface atom's bonds (the proton's relay: none; the surface: Si(100)-(2×1), with one H on each dimer atom; the site: 1; the bond: to *Si (a back bond); the atom's end groups: H; the atom's bonds to the solid: 3)", "what_changes": "the etchant", "here": "F₂"}, {"series": "A molecule breaks one of a surface atom's bonds (the etchant: F₂; the proton's relay: none; the surface: Si(100)-(2×1), with one H on each dimer atom; the site: 1; the atom's end groups: H; the atom's bonds to the solid: 3; the kind of bond: one to the solid)", "what_changes": "the bond", "here": "to *Si (a back bond)"}, {"series": "A molecule breaks one of a surface atom's bonds (the etchant: F₂; the proton's relay: none; the surface: Si(100)-(2×1), with one H on each dimer atom; the site: 1; the bond: to *Si (a back bond); the atom's bonds to the solid: 3)", "what_changes": "the atom's end groups", "here": "H"}, {"series": "A molecule breaks one of a surface atom's bonds (the etchant: F₂; the proton's relay: none; the surface: Si(100)-(2×1), with one H on each dimer atom; the site: 1; the bond: to *Si (a back bond); the atom's end groups: H; the atom's bonds to the solid: 3)", "what_changes": "the reacting element", "here": "Si"}, {"series": "A molecule breaks one of a surface atom's bonds (the etchant: F₂; the proton's relay: none; the surface: Si(100)-(2×1), with one H on each dimer atom; the site: 1; the atom's end groups: H; the atom's bonds to the solid: 3; the kind of bond: one to the solid)", "what_changes": "the atom's replaced neighbours, and where an atom has unlike bonds the one that breaks", "here": "none, bond to *Si (a back bond)"}, {"series": "A molecule breaks one of a surface atom's bonds (the etchant: F₂; the proton's relay: none; the surface: Si(100)-(2×1), with one H on each dimer atom; the site: 1; the bond: to *Si (a back bond); the atom's end groups: H; the atom's bonds to the solid: 3)", "what_changes": "the O atoms in its back bonds", "here": "0"}, {"series": "A molecule breaks one of a surface atom's bonds (the etchant: F₂; the proton's relay: none; the surface: Si(100)-(2×1), with one H on each dimer atom; the site: 1; the bond: to *Si (a back bond); the atom's end groups: H; the atom's bonds to the solid: 3)", "what_changes": "the dopant", "here": "none"}, {"series": "A molecule breaks one of a surface atom's bonds (the etchant: F₂; the proton's relay: none; the surface: Si(100)-(2×1), with one H on each dimer atom; the site: 1; the bond: to *Si (a back bond); the atom's end groups: H; the atom's bonds to the solid: 3)", "what_changes": "the strain, in %", "here": "0"}, {"series": "A molecule breaks one of a surface atom's bonds (the etchant: F₂; the proton's relay: none; the atom's end groups: H; the atom's bonds to the solid: 3; the kind of bond: one to the solid)", "what_changes": "the surface and its site, and where an atom has unlike bonds the one that breaks", "here": "Si(100)-(2×1), with one H on each dimer atom; site 1; (*Si)₂(*SiH)SiH; bond to *Si (a back bond)"}], "method": {"slab": "The slab was cut from the bulk crystal, with 7 atomic layers and an H-capped back. The lowest 2 layers and their H are held. For this record DFT relaxed all but the 32 held atoms of the slab's 80 (Si₅₆H₂₄), in a periodic cell of 10.87 by 10.87 Å at 90° (1.18 nm²) that is 22.5 Å high.", "dft": "Plane-wave PAW DFT, with a cutoff of 570 eV (around which the plane waves fade out), a 2×2 mesh of k-points shifted from Γ by 0.5 and 0.5 of a step, Gaussian smearing of 0.01 eV and a dipole correction. Each gas is one molecule in a box, at the same cutoff. Structures were converged on r²SCAN+rVV10's own forces, to 0.03 eV/Å unless a doubt says otherwise, by our optimiser, in which a learned potential only chooses the next point. Each energy is then a single point with a search for lower electronic states, magnetic ones included. The values in HSE06-D3(BJ), rev-vdW-DF2, RPBE and ωB97M-V are such single points on r²SCAN+rVV10's structures, and not those methods' own minima or saddles. RPBE has no dispersion term, so can put a state that dispersion binds, as it does a large adsorbed molecule, far too high.", "search": "Paths were searched with the potential PET-MAD (PET-MAD-S 1.6, learned from r²SCAN without spin), with D3(BJ) added. From 2 choices of reacting atoms it relaxed 80 poses with the bonds half made, tried to climb from 16 of them to saddles, and drove the bonds from 26 other starts, and found 0 paths. A path, or another reaction altogether, may exist. Beside those counts, a second search from 40 new starts, with another learned potential, offered DFT no further path. Paths that begin after some other reaction were refused. That was so for 5 of the first search's tries, so another reaction may come first. Products with no other broken bond were also sought from every side of the bond. A further try sought open lines along which to lead the etchant to the bond, but none looked promising in PET-MAD, so DFT followed none.", "zero_point_terms": "They are harmonic, from the vibrations of 13 atoms at and around the reacting bonds, with all the others held."}, "known_errors": ["Where 17 saddles from the same search were set against experiments, mostly for small molecules on silicon and metals, r²SCAN+rVV10's energy from the gas was off by 0.38 eV on average (70% of their mean size), and too low in 16. Against seven measured activation energies of eliminations from silanes, halodisilanes and germanes in the gas, r²SCAN+rVV10 with zero-point terms was off by 0.18 eV on average (8%), and missed our mark on the changes between like reactions (0.28 eV off, or about 100% of their mean size). On those molecules ωB97M-V (7%) and CCSD(T) (5%) met our marks. The highest step of one atom's removal didn't predict the measured activation energies of eight whole etches of Si and SiO₂, and missed our mark. Three of those, all by halogens or their atoms, had a stage for which no path to a stable product was found, and the other five were off by 0.8 eV on average (about 80%).", "In a random 44 steps with a whole barrier, a harder search from another seed moved that by a mean 0.04 eV (3%), and lowered no highest saddle by over 0.05 eV, but in two it found only a barrier 0.3 or 0.5 eV (5 or 48%) higher. Of eight with a partial or stray path, it lowered one by 1.05 eV (75% of those barriers' mean). Of 11 with no barrier, it gave a saddle in one. ", "Energies are electronic ones, extrapolated to no smearing, with no zero-point, thermal or entropy terms and no spin–orbit coupling. They hold for this slab and coverage, and the slab's size wasn't varied for this case."], "doubts": ["In this step both of the molecule's halves form new bonds. A step in which one atom is taken and the rest escapes as a radical wasn't searched, and may be easier.", "This is the flat monohydride, whereas a wafer that was last cleaned in HF is rougher and richer in H."], "reacting_bonds": {"mechanism_searched": "The reacting Si atom gains F, and the Si atom from which it parts gains F.", "where_the_product's_search_began": "directly", "bonds_to_form": ["Si49–F81", "Si48–F82"], "bonds_to_break": ["F81–F82", "Si49–Si48"]}, "outcome": "No path for this step was found, so the barrier is unknown. The search ended thus: “The search with the potential found no path.” The product is the lowest that a separate search with the potential found, relaxed by DFT. That was the first search's, and a lower one was then found.", "values": [{"quantity": "barrier", "definition": "No path was found.", "eV": null}, {"quantity": "reaction energy", "definition": "The energy of the surface after the step less that of the reactants apart. It's negative where the step releases energy.", "eV": {"r²SCAN+rVV10": -6.92, "HSE06-D3(BJ)": -6.69, "rev-vdW-DF2": -6.58, "RPBE": -5.99, "ωB97M-V": -7.04}, "agreement": "The slab's 4 methods with dispersion agree on the sign, and span 0.46 eV, or 7% of r²SCAN+rVV10's value. RPBE, without dispersion, has the same sign as r²SCAN+rVV10.", "zero_point_term_to_add_eV": {"r²SCAN+rVV10": 0.08}}, {"quantity": "reaction energy to the lowest product found", "definition": "The same equation's energy, to the lowest product of a separate search over sites and conformers, which a learned potential proposed and DFT relaxed. No path to that product was calculated. This case's series take this value. Its route or site: directly. In it Si41 is bonded to F82, Si34, Si50 and Si37; Si49 is bonded to H73, F81, Si52 and Si48; F81 is bonded to Si49; F82 is bonded to Si41.", "eV": {"r²SCAN+rVV10": -7.0, "HSE06-D3(BJ)": -6.75, "rev-vdW-DF2": -6.66, "RPBE": -6.03, "ωB97M-V": -7.14}, "agreement": "The slab's 4 methods with dispersion agree on the sign, and span 0.48 eV, or 7% of r²SCAN+rVV10's value. RPBE, without dispersion, has the same sign as r²SCAN+rVV10."}], "states": {"about": "All of these are r²SCAN+rVV10's, unless a key names another method. An atom's number is its place in the cell, and a bonded neighbour is any atom within about 1.3 times the sum of the covalent radii, which at a saddle can be a mere contact. Energies count from the surface before the step, with any arriving gas far away. Stiff vibrations are the harmonic ones above 1300 cm⁻¹, of the atoms around the reacting bonds alone. Bader's charges are left out where their basins were doubtful, and on a slab with covalent bonds between like atoms, where their signs can mislead. Löwdin's are on another scale, and are too positive by the electrons that their orbitals miss, as their mean shows. A slab's gap and edges are those of the whole thin slab at its k-points, surface states and underside included, so they aren't the material's own. Those points omit Γ, so they can overstate even the slab's gap, and serve only to compare states. Where a molecule has no bound empty level, its LUMO is a state of its box. The dipole is the whole cell's, and is positive where its positive end is on top.", "in_order": [{"state": "the surface before the step", "is": "a minimum", "lengths_Å": {"Si49–Si48": 2.36}, "stiff_vibrations_per_cm": [2154, 2158, 2162], "bonded_neighbours_Å": {"Si48": "Si36 2.35, Si49 2.36, Si56 2.36, Si33 2.38", "Si49": "H73 1.49, Si41 2.36, Si48 2.36, Si52 2.41"}, "loewdin_charges_e": {"Si48": 0.02, "Si49": 0.15, "mean of all atoms": 0.04}, "gap_eV": {"r²SCAN+rVV10": 1.69, "HSE06-D3(BJ)": 2.12}, "band_edges_from_the_vacuum_eV": {"r²SCAN+rVV10": {"highest_filled": -5.24, "lowest_empty": -3.56}, "HSE06-D3(BJ)": {"highest_filled": -5.49, "lowest_empty": -3.37}}, "dipole_e_Å": 0.04}, {"state": "the arriving gas", "is": "a molecule of F₂", "lengths_Å": {"F81–F82": 1.4}, "bonded_neighbours_Å": {"F81": "F82 1.40", "F82": "F81 1.40"}, "loewdin_charges_e": {"F81": 0.02, "F82": 0.02, "mean of all atoms": 0.02}, "homo_lumo_gap_eV": {"r²SCAN+rVV10": 4.73, "HSE06-D3(BJ)": 7.19}}, {"state": "the surface after the step", "is": "a minimum", "energy_eV": -6.92, "lengths_Å": {"Si49–F81": 1.6, "Si48–F82": 1.63, "F81–F82": 2.47, "Si49–Si48": 3.84}, "stiff_vibrations_per_cm": [2129, 2149, 2173], "bonded_neighbours_Å": {"Si48": "F82 1.63, Si33 2.34, Si56 2.34, Si36 2.35", "Si49": "H73 1.50, F81 1.60, Si52 2.38, Si41 2.42", "F81": "Si49 1.60", "F82": "Si48 1.63"}, "loewdin_charges_e": {"Si48": 0.63, "Si49": 0.84, "F81": -0.47, "F82": -0.47, "mean of all atoms": 0.04}, "gap_eV": {"r²SCAN+rVV10": 1.85, "HSE06-D3(BJ)": 2.29}, "band_edges_from_the_vacuum_eV": {"r²SCAN+rVV10": {"highest_filled": -5.54, "lowest_empty": -3.69}, "HSE06-D3(BJ)": {"highest_filled": -5.8, "lowest_empty": -3.52}}, "dipole_e_Å": -0.14}]}, "structures": {"about": "Positions in Å of the reacting groups and the atoms that hold them, with the vacuum along +z. The minima and saddles are r²SCAN+rVV10's. The slab is periodic in its plane, so two bonded atoms may be printed a cell apart.", "the surface before the step": "Si33 0.00 5.44 12.49; Si36 2.72 2.72 12.23; Si41 4.15 6.72 13.72; Si48 1.44 4.00 13.72; Si49 3.23 4.93 14.94; Si52 4.93 3.23 14.94; Si56 0.51 2.21 14.94; H73 2.85 5.31 16.34", "the surface after the step": "Si33 -0.11 5.43 12.36; Si36 2.74 2.77 12.26; Si41 4.25 6.70 13.89; Si48 1.21 3.96 13.60; Si49 4.19 5.13 15.74; Si52 5.15 3.08 15.04; Si56 0.47 2.19 14.94; H73 5.31 5.62 16.59; F81 2.99 5.06 16.80; F82 1.91 5.06 14.58"}, "run_times": ["search for the step's paths with the learned potential PET-MAD and D3(BJ), 2 runs (82 atoms): 1,302 to 6,711 s each on 16 vCPUs (AMD EPYC).", "starts for a second search with the learned potential PET-MAD and D3(BJ), 2 runs (82 atoms): 182 to 307 s each on 8 vCPUs (AMD EPYC).", "searches for saddles and their ends with a learned potential, and not DFT, 2 runs (82 atoms): 141 to 146 s each on one shared H100.", "search for the lowest product with the learned potential PET-MAD and D3(BJ) (82 atoms): 133 s on 16 vCPUs (Intel Xeon).", "r²SCAN+rVV10 relaxation, with the learned potential PET-MAD choosing the steps, 5 runs (80 to 82 atoms): 26 to 70 s each on 16 vCPUs (AMD EPYC, Intel Xeon).", "r²SCAN+rVV10 single point, with a search for lower electronic states, 7 runs (80 to 82 atoms): 55 to 217 s each on 16 vCPUs (AMD EPYC, Intel Xeon).", "r²SCAN+rVV10 relaxation of a molecule in the DFT code, with the learned potential PET-MAD choosing the steps (2 atoms): 16 s on 8 vCPUs (AMD EPYC).", "r²SCAN+rVV10 single point of a molecule in the DFT code, with a search for lower electronic states (2 atoms): 18 s on 8 vCPUs (AMD EPYC).", "rev-vdW-DF2 single point of a molecule in the DFT code, with a search for lower electronic states (2 atoms): 8 s on 8 vCPUs (AMD EPYC).", "RPBE single point of a molecule in the DFT code, with a search for lower electronic states (2 atoms): 5 s on 8 vCPUs (AMD EPYC).", "HSE06-D3(BJ) single point of a molecule in the DFT code, with a search for lower electronic states (2 atoms): 14 s on 8 vCPUs (AMD EPYC).", "ωB97M-V single point of a molecule in the DFT code, with a search for lower electronic states (2 atoms): 33 s on 8 vCPUs (AMD EPYC).", "rev-vdW-DF2 single point, with a search for lower electronic states, 5 runs (80 to 82 atoms): 30 to 135 s each on 16 vCPUs (AMD EPYC, Intel Xeon).", "RPBE single point, with a search for lower electronic states, 5 runs (80 to 82 atoms): 23 to 53 s each on 16 vCPUs (AMD EPYC, Intel Xeon).", "HSE06-D3(BJ) single point, with a search for lower electronic states, 4 runs (80 to 82 atoms): 13 to 16 s each on one H200.", "ωB97M-V single point, with a search for lower electronic states, 4 runs (80 to 82 atoms): 30 to 36 s each on one H200.", "r²SCAN+rVV10 force constants by finite differences in the DFT code, 4 runs (80 to 82 atoms): 610 to 945 s each on 16 vCPUs (AMD EPYC 9755).", "r²SCAN+rVV10 force constants by finite differences in the DFT code (2 atoms): 20 s on 8 vCPUs (AMD EPYC).", "r²SCAN+rVV10 search for saddles and their ends in the DFT code, with the learned potential PET-MAD choosing the steps (82 atoms): 423 s on 16 vCPUs (AMD EPYC).", "search for open lines to the bond with the learned potential PET-MAD and D3(BJ) (82 atoms): 515 s on 16 vCPUs (AMD EPYC).", "search for an intact product with the learned potential PET-MAD and D3(BJ) (82 atoms): 277 s on 16 vCPUs (AMD EPYC).", "HSE06-D3(BJ) single point, with a search for lower electronic states (82 atoms): 346 s on 16 vCPUs (Intel Xeon).", "ωB97M-V single point, with a search for lower electronic states (82 atoms): 1,234 s on 16 vCPUs (Intel Xeon)."]}